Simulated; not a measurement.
{"formula": "Cu3Nb2O8", "space_group": "P-1", "property": "lattice thermal conductivity", "of": {"temperature_K": 600}, "method": {"name": "the phonons' Boltzmann equation with three-phonon, four-phonon and isotope scattering but none by spins, and wave-like tunnelling between branches, on forces from r²SCAN", "program": "The DFT code, phono3py 4.13 and FourPhonon 1.3, with our own scripts for the force constants", "known_error": "In our test of r²SCAN near 300 K on 7 crystals with such strongly damped phonons, it was typically a factor of 1.4 from the measured value, and mostly too low. None of those was a metal or a magnet, or held hydrogen."}, "notes": ["The crystal is taken as perfectly ordered, and any mixing of its elements on one kind of site, as in a solid solution, would usually lower the conductivity, and greatly if their masses differ widely.", "The conductivity is a mean over directions, for the perfect lattice as it is at 0 K, whether or not that survives to this temperature.", "The force constants were fitted to the forces in 70 randomly displaced supercells, with Born charges found by perturbation theory with PBEsol+U, on the crystal as relaxed in that.", "The forces are those of the antiferromagnetic state that was calculated, at 0 K. Heat that the spins carry is left out, and so is their scattering of phonons. That scattering would lower the lattice's part, above all where the spins are disordered. In our test at 300 K, MnF₂, MnO and MnTe, and NiO and Fe₂O₃ with a U, came out at 0.7 to 1.4 times their measured conductivities, but Cr₂O₃ at 3.4 times.", "The strongest bonds set the cubic forces' share, which says little of a loosely held atom.", "The carriers' medians are weighted by the heat that each mode carries, and that of the free path needn't be the product of the other two. These medians follow whichever modes still carry the heat, so more scattering can raise them.", "The carriers' speed along a direction is only its part that way, and the figures that name no direction are of the mean.", "Branches are counted from the lowest at each wavevector.", "The phonons' mesh has 567 wavevectors, and a listed mode's share of the heat is that of all its equivalent wavevectors together. The modes nearest Γ also stand for the longer waves that the mesh misses, so their shares, and those of the lowest frequencies, depend on the mesh.", "Tunnelling between branches is in the conductivity, and is left out of the shares of the heat and of the medians. Tunnelling isn't calculated again for any figure in grains, with one isotope or without four-phonon scattering.", "The grains' walls are taken to scatter every phonon.", "The heat capacity and the diffusivity too are the vibrations' alone.", "Wavevectors q are in the reciprocal axes of the conventional cell.", "The remaining notes are on the crystal's structure and ground state.", "r²SCAN can choose the wrong magnetic order, or give one to a crystal that really has none."], "caution": "Some of these results are doubtful; see the notes after them.", "values": {"conductivity_W_per_m_K": 3.7, "conductivity_by_axis_W_per_m_K": {"a": 4.4, "b": 4.3, "c": 3.0}, "principal_conductivities_W_per_m_K": [2.0, 4.3, 5.0], "isotopically_pure_conductivity_W_per_m_K": 3.8, "conductivity_in_100_nm_grains_W_per_m_K": 3.1, "lattice_thermal_diffusivity_mm2_per_s": 1.1, "isochoric_heat_capacity_MJ_per_m3_K": 3.34, "heat_carriers": {"median_free_path_nm": 16, "median_speed_km_per_s": 2.9, "median_lifetime_ps": 4.7, "percent_of_heat_capacity_that_carries_half_the_heat": 0.78}, "heat_carriers_along_the_best_direction": {"median_speed_km_per_s": 2.2, "median_lifetime_ps": 5.1, "percent_of_heat_capacity_that_carries_half_the_heat": 0.43}, "heat_carriers_along_the_worst_direction": {"median_speed_km_per_s": 1.7, "median_lifetime_ps": 5.6, "percent_of_heat_capacity_that_carries_half_the_heat": 0.42}, "frequency_below_which_heat_is_carried_cm-1": {"50%": 64, "90%": 221}, "percent_of_heat_by_frequency_cm-1": {"0 to 50": 36, "50 to 100": 39, "100 to 150": 8, "150 to 200": 5, "200 to 250": 3, "250 to 300": 2, "300 to 350": 1, "350 to 400": 1, "over 400": 5}, "percent_of_heat_by_branch": {"1": 26, "2": 29, "3": 21, "4": 2, "5": 2, "6": 2, "7 to 39": 18}, "modes_that_carry_the_most_heat": [{"branch": 3, "at": "q = (1/9, 0, 0)", "equivalent_wavevectors": 2, "frequency_cm-1": 49, "speed_km_per_s": 6.8, "lifetime_ps": 13, "percent_of_heat": 3.3}, {"branch": 3, "at": "q = (0, 0, 1/7)", "equivalent_wavevectors": 2, "frequency_cm-1": 44, "speed_km_per_s": 6.1, "lifetime_ps": 11, "percent_of_heat": 2.4}, {"branch": 2, "at": "q = (1/9, 0, 0)", "equivalent_wavevectors": 2, "frequency_cm-1": 27, "speed_km_per_s": 3.6, "lifetime_ps": 27, "percent_of_heat": 1.9}, {"branch": 3, "at": "q = (0, 1/9, 0)", "equivalent_wavevectors": 2, "frequency_cm-1": 48, "speed_km_per_s": 6.4, "lifetime_ps": 8.8, "percent_of_heat": 1.9}, {"branch": 2, "at": "q = (1/9, 1/9, 0)", "equivalent_wavevectors": 2, "frequency_cm-1": 32, "speed_km_per_s": 3.6, "lifetime_ps": 26, "percent_of_heat": 1.9}, {"branch": 1, "at": "q = (1/9, 0, 0)", "equivalent_wavevectors": 2, "frequency_cm-1": 24, "speed_km_per_s": 3.1, "lifetime_ps": 36, "percent_of_heat": 1.9}, {"branch": 2, "at": "q = (0, 1/9, 1/7)", "equivalent_wavevectors": 2, "frequency_cm-1": 36, "speed_km_per_s": 3.7, "lifetime_ps": 23, "percent_of_heat": 1.8}, {"branch": 1, "at": "q = (1/9, 1/9, 0)", "equivalent_wavevectors": 2, "frequency_cm-1": 24, "speed_km_per_s": 2.8, "lifetime_ps": 38, "percent_of_heat": 1.6}], "heat_capacity_weighted_anharmonic_linewidth_percent_of_frequency": 5.2, "cubic_forces_at_classical_thermal_displacements_percent_of_harmonic": 23, "four_phonon_percent_of_heat_carrying_phonons_scattering": 12, "tunnelling_percent_of_conductivity": 18}, "structure": {"cell": {"a": 5.185, "b": 5.467, "c": 6.037, "alpha": 73.08, "beta": 82.57, "gamma": 66.14}, "sites": [["Cu", "1a", 0, 0, 0], ["Cu", "2i", 0.4613, 0.0685, 0.24], ["Nb", "2i", 0.2202, 0.542, 0.6538], ["O", "2i", 0.1711, 0.3112, 0.4008], ["O", "2i", 0.2384, 0.2021, 0.8987], ["O", "2i", 0.2655, 0.7448, 0.833], ["O", "2i", 0.3621, 0.7379, 0.3689]], "relaxed_in": "r²SCAN", "starting_structure": "a calculated one from the Materials Project"}, "ground_state": {"method": "r²SCAN", "program": "dft", "energy_above_hull_meV_per_atom": 28, "magnetic_order": "antiferromagnetic"}, "notes_on_the_results": {"notes": ["The direction of the lowest principal value lies 32° from the normal to a and b.", "The conductivity would be 12% higher without four-phonon scattering, and unchanged in the relaxation-time approximation.", "Our own correction for the longest sound waves, which phono3py's mesh samples poorly, gives 12% of the conductivity.", "At 600 K its phonons are strongly damped. Heat then also shifts their frequencies, which is left out, and can change the value by a third or more.", "A separate calculation of its harmonic spectrum, by frozen waves, found no imaginary mode at its own wavevectors.", "The remaining notes are on the crystal's structure and ground state.", "Without a U, the gap in r²SCAN of a compound with moments on an open d shell can be several times too narrow."]}, "run_times": {"this_property": ["Drawing of randomly displaced supercells: 4 s on 4 vCPUs (AMD EPYC).", "r²SCAN single point, 74 runs (spin-polarised): from 22 s (78 atoms, 6 k-points) to 2.5 min (130 atoms, 12 k-points) on 16 vCPUs, summing to 78 min.", "PBEsol+U single point, 2 runs (26 atoms, 32 k-points, spin-polarised): 10 to 13 s each on 4 vCPUs (AMD EPYC).", "PBEsol+U single point (26 atoms, 144 k-points, spin-polarised): 20 s on 16 vCPUs (AMD EPYC).", "PBEsol+U search for the lowest filling of the orbitals (26 atoms, 12 k-points, spin-polarised, light settings): 15 s on 4 vCPUs (AMD EPYC).", "PBEsol+U relaxation (26 atoms, 32 k-points, spin-polarised, 7 steps): 18 s on 16 vCPUs (AMD EPYC).", "PBEsol+U single point with band energies, 3 runs (26 atoms, 144 k-points, spin-polarised): from 31 s (bands at 60 k-points) to 48 s (bands at 146 k-points) on 16 vCPUs, summing to 2.0 min.", "PBEsol+U DFPT permittivity and Born charges with their ground state (26 atoms, 60 k-points, 144-point k-mesh for the field's response in a reduced basis, spin-polarised): 6.2 min on 32 vCPUs (AMD EPYC).", "phono3py and FourPhonon, phonon Boltzmann transport with three-phonon scattering and randomly sampled four-phonon processes, after a fit of force constants to given forces (13 atoms, 567 three-phonon q-points): 8.1 min on 16 vCPUs (AMD EPYC).", "Together these used 27 vCPU-hours."]}}